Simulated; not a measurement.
{"formula": "LaInIrO6", "space_group": "P-31c", "property": "surface energy and band edges", "of": {"face": "(1 0 -1 0)", "termination": "In (out of InIrO2), with 2 O at 0.21 Å, IrO2 (out of InIrO2) at 1.51 Å, 2 O at 2.96 Å, 2 La at 3.11 Å, 2 O at 3.26 Å and InIrO2 at 4.71 Å beneath it as cut"}, "method": {"name": "r²SCAN on a slab, with HSE06 for the band edges that are marked so", "program": "dft", "known_error": "Magnets with a gap are untested, and on ten faces of other crystals ionisation energies were on average 0.8 eV too low in r²SCAN and 0.4 eV off in HSE06, and up to 1.7 and 1.1 too low."}, "notes": ["The slab was started in the crystal's magnetic order, and no other was tried at the face.", "The band edges are the crystal's own, and leave out the face's states in the gap.", "The moments are sizes, for each element's outermost atoms, however deep those lie. Each is within a sphere whose radius is about 0.4 of its atom's shortest bond, so a change in that bond at the face changes the value by that alone.", "The cut isn't flat, but goes round some atoms.", "The cut breaks 7.3 In–O (2.16 Å) and 7.3 La–O (2.45 Å) bonds per nm², for the two new faces together.", "The slab's atoms weren't shaken in DFT, so any distortion that orders the orbitals at the face may have been missed. In our tests with a U on six faces whose ions have a choice of orbitals, shaking lowered two surface energies, by 12 and 23%.", "The slab is bare and stoichiometric. A learned potential (PET-OMat) chose its cut and starting positions, from which r²SCAN relaxed it, with its middle held. A reconstruction may have been missed.", "The values leave out spin–orbit coupling.", "The remaining notes are on the crystal's structure and ground state.", "The magnetic orders were compared without spin–orbit coupling, which is strong on Ir, and can change which is lowest.", "r²SCAN can choose the wrong magnetic order, or give one to a crystal that really has none."], "caution": "The crystal's structure or ground state is in some doubt; see the notes after the results.", "values": {"surface_energy_J_per_m2": 1.13, "ionisation_energy_eV": 5.5, "electron_affinity_eV": 4.82, "ionisation_energy_hse06_eV": 6.24, "electron_affinity_hse06_eV": 4.4, "gap_at_face_eV": 0.24, "filled_surface_states_above_valence_top_eV": 0.12, "empty_surface_states_below_conduction_bottom_eV": 0.32, "tensile_surface_stress_averaged_over_directions_N_per_m": 0.1, "outer_atoms_move_out_from_slab_middle_A": {"In": -0.27}, "moment_within_spheres_of_topmost_atoms_μB": {"Ir": 1.11}, "their_moment_within_spheres_in_the_crystal_μB": {"Ir": 1.13}}, "structure": {"cell": {"a": 5.408, "c": 10.142}, "sites": [["La", "2b", 0, 0, 0], ["In", "2c", "1/3", "2/3", 0.25], ["Ir", "2d", "2/3", "1/3", 0.25], ["O", "12i", 0.0323, 0.3807, 0.6421]], "relaxed_in": "r²SCAN", "starting_structure": "a calculated one from the Alexandria database", "slab": {"atoms": 108, "thickness_A": 28.1, "surface_cell": {"a": 5.41, "b": 10.14, "gamma": 89.9}}}, "ground_state": {"method": "r²SCAN", "program": "dft", "energy_above_hull_meV_per_atom": 42, "magnetic_order": "antiferromagnetic", "kind_of_order_is_decided_in_this_method": false}, "notes_on_the_results": {"notes": ["The remaining notes are on the crystal's structure and ground state.", "The magnetic order is undecided, since the states that were compared may fill their orbitals differently.", "Without a U, the gap in r²SCAN of a compound with moments on an open d shell can be several times too narrow."]}, "run_times": {"this_property": ["The learned potential PET-OMat, first guess at the structure, which DFT may not use (36 atoms): 12 s on 4 vCPUs (AMD EPYC).", "The learned potential PET-OMat, screening and relaxations of candidate slabs, 4 runs: from 2.5 min (at most 96 atoms, 1 face) to 21 min (at most 200 atoms, 10 faces) on 16 vCPUs (AMD EPYC), summing to 33 min.", "r²SCAN relaxation in a fixed cell, 5 runs (spin-polarised, cell with vacuum): from 83 s (72 atoms, 15 k-points, 8 steps) to 5.8 min (108 atoms, 15 k-points, 8 steps) on 16 vCPUs, summing to 18 min.", "r²SCAN single point, 9 runs (spin-polarised): from 18 s (36 atoms, 90 k-points) to 5.5 min (108 atoms, 18 k-points, cell with vacuum) on 16 vCPUs, summing to 18 min.", "r²SCAN single point with band energies, 4 runs (spin-polarised): from 13 s (36 atoms, 45 k-points, bands at 1 k-point) to 6.0 min (108 atoms, 18 k-points, bands at 22 k-points, cell with vacuum) on 16 vCPUs, summing to 9.2 min.", "HSE06 single point with band energies (36 atoms, 16 k-points, bands at 4 k-points, spin-polarised): 3.7 min on 16 vCPUs (Intel Xeon).", "HSE06 single point (72 atoms, 6 k-points, spin-polarised, cell with vacuum): 11 min on 16 vCPUs (Intel Xeon).", "Together these used 25 vCPU-hours.", "These runs were for 3 cuts of its faces together."]}}